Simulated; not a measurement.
{"formula": "C4H10CuN2O4", "space_group": "C2/m", "property": "band gap and magnetic moments under pressure", "method": {"name": "r²SCAN+rVV10, from cells of slightly less and more volume with the shape and atoms relaxed, at 0 K", "program": "dft", "known_error": "In our tests of r²SCAN on nine mostly stiff crystals without moments, the gap's dE/d ln V was on average 1.0 eV from the measured one and its dE/dP 7 meV per GPa, though a soft crystal's error per GPa can be many times that, and those tests say nothing of a magnet's slopes."}, "notes": ["Its molecules, chains or layers are only weakly bound to one another, so the modulus, and any slope per GPa, is rough.", "The remaining notes are on the crystal's structure and ground state.", "r²SCAN binds monovalent Cu in oxides too weakly against divalent Cu and the metal, by about 0.1 eV for each Cu atom in our test against measurement. So it makes Cu₂O unstable against CuO and Cu, though the real one is stable.", "Without a U, the gap in r²SCAN+rVV10 of a compound with moments on an open d shell can be several times too narrow.", "r²SCAN+rVV10 can choose the wrong magnetic order, or give one to a crystal that really has none."], "caution": "Some of these results are doubtful; see the notes after them.", "values": {"gap_slope_with_pressure_meV_per_GPa": -0.7, "gap_slope_with_log_volume_eV": 0.02, "least_direct_gap_slope_with_log_volume_eV": 0.02, "log_moment_slope_with_log_volume": 0.12, "hydrostatic_bulk_modulus_GPa": 29.5}, "structure": {"cell": {"a": 13.462, "b": 7.116, "c": 8.652, "beta": 124.09}, "sites": [["N", "8j", 0.1667, 0.2236, 0.1714], ["H", "8j", 0.0853, 0.3785, 0.6728], ["H", "8j", 0.109, 0.1207, 0.5517], ["H", "8j", 0.0884, 0.1721, 0.1467], ["H", "8j", 0.1813, 0.1582, 0.0809], ["H", "8j", 0.2311, 0.1774, 0.3026], ["Cu", "4i", 0.341, 0, 0.8554], ["C", "4i", 0.067, 0, 0.5719], ["C", "4i", 0.1002, 0, 0.7709], ["C", "4i", 0.4352, 0, 0.6519], ["C", "4i", 0.473, 0, 0.3962], ["O", "4i", 0.0208, 0, 0.8023], ["O", "4i", 0.2129, 0, 0.9034], ["O", "4i", 0.3256, 0, 0.5277], ["O", "4i", 0.478, 0, 0.8264]], "relaxed_in": "r²SCAN+rVV10", "starting_structure": "a measured one from the Crystallography Open Database"}, "ground_state": {"method": "r²SCAN+rVV10", "program": "dft", "energy_above_hull_meV_per_atom": 97, "band_gap_eV": 1.8, "magnetic_order": "antiferromagnetic"}, "notes_on_the_results": {"notes": ["With 2% less and more volume (steps of 0.02 in ln V), and the shape and atoms relaxed, in the same magnetic order, the pressure changes by +0.64 and −0.54 GPa, which is a bulk modulus of 29.5 GPa. Each 1% of volume changes a by 0.32%, b by 0.45% and c by 0.14%, and the angles too.", "The r²SCAN+rVV10 gap changes by 0 meV when squeezed and by +1 meV when stretched, so dE/d ln V is 0.02 eV and dE/dP is −0.7 meV per GPa.", "The gap stays direct, so the least direct gap has nearly the same slope.", "The integral of the spin density's size, which is 0.05 μB per atom, changes by −0.24% when squeezed and by +0.24% when stretched, so d ln m/d ln V is 0.12.", "A slope of under 1 eV in the volume is within the method's error, so even its sign is unsure.", "The remaining notes are on the crystal's structure and ground state.", "Its volume ends 6% smaller than in the measured structure from which it began. The calculation leaves out thermal and zero-point expansion."]}, "run_times": {"this_property": ["r²SCAN+rVV10 relaxation in a fixed cell, 11 runs (84 atoms, 60 k-points, spin-polarised): from 71 s to 3.4 min (both of those: 4 steps) on 16 vCPUs, summing to 25 min.", "r²SCAN+rVV10 single point with band energies, 3 runs (84 atoms, 60 k-points, spin-polarised): from 65 s (bands at 37 k-points) to 94 s (bands at 38 k-points) on 16 vCPUs (AMD EPYC), summing to 3.8 min.", "Together these used 7.6 vCPU-hours."]}}